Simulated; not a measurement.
{"formula": "Na5H7Se4O18", "space_group": "P-1", "property": "elastic stiffness", "method": {"name": "r²SCAN, from the stresses under strains of about 1% with the atoms relaxed, at 0 K", "program": "dft", "known_error": "In our tests of r²SCAN on semiconductors and insulators without moments, the bulk modulus was typically 6% from the measured one (167 crystals), and the shear modulus 4%, mostly too high (57)."}, "notes": ["The constants are the independent ones, in Voigt's notation, with x along a and y in the plane of a and b.", "The first three moduli are a polycrystal's, as Hill's means of Reuss's and Voigt's bounds, and they give the sound speeds and the Debye temperature. The hydrostatic bulk modulus is a single crystal's, in the limit of zero pressure. The minimum conductivity is Cahill's estimate of what vibrations alone would carry in the same solid fully disordered, at high temperature, and isn't the crystal's.", "An elastically stable crystal can still have unstable vibrations.", "The remaining notes are on the crystal's structure and ground state.", "The gap in r²SCAN is typically 20 to 30% too narrow, by our tests."], "values": {"bulk_modulus_GPa": 35.0, "shear_modulus_GPa": 17.6, "young_modulus_GPa": 45.2, "poisson_ratio": 0.28, "elastically_stable": true, "elastic_constants_GPa": {"C11": 55.4, "C12": 21.1, "C13": 20.4, "C22": 59.3, "C23": 25.4, "C33": 70.9, "C44": 16.0, "C55": 20.5, "C66": 15.0, "C14": 0.7, "C15": 2.0, "C16": -1.1, "C24": 3.2, "C25": 2.7, "C26": -2.4, "C34": 1.3, "C35": 4.2, "C36": 1.5, "C45": 3.3, "C46": 1.9, "C56": -2.4}, "density_g_per_cm3": 3.02, "hydrostatic_bulk_modulus_GPa": 34.5, "bulk_modulus_bounds_GPa": [34.5, 35.5], "shear_modulus_bounds_GPa": [17.0, 18.2], "universal_anisotropy_index": 0.39, "bulk_over_shear_modulus": 1.99, "young_moduli_along_x_y_z_GPa": [45.7, 45.4, 56.3], "linear_compressibilities_along_x_y_z_per_TPa": [11.8, 9.86, 7.41], "longitudinal_sound_speed_km_per_s": 4.4, "transverse_sound_speed_km_per_s": 2.41, "mean_sound_speed_km_per_s": 2.69, "debye_temperature_K": 353, "minimum_lattice_thermal_conductivity_W_per_m_K": 0.99}, "structure": {"cell": {"a": 5.935, "b": 7.256, "c": 9.869, "alpha": 102.67, "beta": 98.87, "gamma": 100.46}, "sites": [["Na", "1a", 0, 0, 0], ["Na", "2i", 0.1325, 0.169, 0.397], ["Na", "2i", 0.3433, 0.2588, 0.8053], ["H", "1f", 0.5, 0, 0.5], ["H", "2i", -0.0482, 0.3278, 0.9175], ["H", "2i", 0.1478, 0.395, 0.0542], ["H", "2i", 0.2803, 0.5546, 0.6201], ["Se", "2i", 0.2493, 0.6885, 0.3724], ["Se", "2i", 0.413, 0.7976, 0.825], ["O", "2i", 0.0528, 0.8178, 0.3962], ["O", "2i", 0.0951, 0.3, 0.9631], ["O", "2i", 0.2194, 0.915, 0.7725], ["O", "2i", 0.2264, 0.5124, 0.4514], ["O", "2i", 0.2575, 0.6094, 0.2055], ["O", "2i", 0.3074, 0.5585, 0.7242], ["O", "2i", 0.3307, 0.1253, 0.2073], ["O", "2i", 0.4147, 0.7753, 0.9842], ["O", "2i", 0.4842, 0.1616, 0.5552]], "relaxed_in": "r²SCAN", "starting_structure": "a measured one from the Crystallography Open Database"}, "ground_state": {"method": "r²SCAN", "program": "dft", "energy_above_hull_meV_per_atom": 0, "magnetic_order": "none"}, "run_times": {"this_property": ["r²SCAN relaxation in a fixed cell for the elastic constants, 13 runs (34 atoms, 60 k-points): from 29 s (4 steps) to 57 s (8 steps) on 16 vCPUs (AMD EPYC), summing to 8.8 min."]}}